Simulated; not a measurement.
{"subject": "Segregation of S in place of Al to the Σ5 (310)[001] symmetric tilt boundary of RuAl (CsCl type)", "series": ["Guests in place of Al at the Σ5 (310)[001] symmetric tilt boundary of RuAl (CsCl type), in which the guest changes", "S in place of Al at the grain boundaries of RuAl (CsCl type), in which the boundary changes"], "method": "Plane-wave PAW r²SCAN, at a cutoff of 450 eV, with no spin–orbit coupling, zero-point energy or entropy. The periodic cell has 156 sites and one guest for every 0.84 nm² of the boundary, 8.9 Å from its images. Its size is fixed, and its second boundary, whose atoms are held, is 12.5 Å away. The learned potential PET-MAD proposed forms at the boundary from 46 starts. r²SCAN relaxed 6 of those forms, mostly the likeliest to be lowest. The perfect crystal, in a cell of 128 sites, was searched likewise. Throughout, the perfect crystal included, the guest replaces one Al atom. It may prefer another sort of site, which isn't compared here. A guest beside a vacancy wasn't tried, and a large one may lie lower there. Relaxations ran to 0.015 eV/Å, looser than the program's default, on 4 k-points with a Gaussian smearing of 0.25 eV. Each energy is a single point on 26 k-points, at a smearing of 0.15 eV, with a search for lower electronic states, extrapolated to no smearing. In those the program solves a few k-points and interpolates to the rest, which isn't its default, and the search's trials take a coarser mesh. The other cells' meshes are about as dense. The other methods are such single points on r²SCAN's lowest structures, scaled to their own volume of RuAl: PBEsol (360 eV, lengths × 0.9975) and RPBE (360 eV, lengths × 1.0131). Neighbours are an element's atoms up to 1.25 times as far as its nearest. A segregation energy is a form's energy less that of the guest's lowest form in the perfect crystal, so a negative one means that the boundary binds it. Whether the guest would dissolve or precipitate isn't tested.", "known_errors": "In our tests on 6 cases in conducting compounds, twice the area moved the lowest segregation energy by 0.03 eV on average (3% of the mean size, and at most 0.05 eV), and the change in the work of separation by 0.02 eV on average (2% of the mean size, and at most 0.03 eV). Harder searches on other potentials found a form over 0.05 eV lower, in the bulk or at the boundary, in 1 of 20 random cases, and on the faces in 1 of 20. The wider cells were of NiAl, RuAl and TiN, the searches were in those, ZrN and TaN, and neither had a silicide or an antisite.", "lab_check": "Too few measurements could be compared to pass or fail our segregation energies in conducting compounds. Against the only one, a loosely measured free energy in NiAl, r²SCAN bound the guest too strongly, by 438% of the measured size.", "clean_boundary": {"method": "r²SCAN", "crystal": "CsCl type", "sigma": 5, "disorientation_deg": 36.87, "energy_J_m2": 1.424, "excess_volume_A": 0.25, "work_of_separation_J_m2": 3.66, "roomiest_hole_radius_A": 2.05, "roomiest_hole_radius_in_the_bulk_A": 1.67, "repeat_in_coincidence_cells": 1, "found_by": "A search of 759 trials on interatomic potentials, ranked by the learned PET-MAD, varied the grains' slide, the boundary's number of atoms and its repeat, at the crystal's composition. r²SCAN relaxed the lowest candidates, and this is the lowest of those that ended soundly, or the simplest that ties with it."}, "in_the_perfect_crystal": [{"form": "in place of Al", "r²SCAN": {"site_without_the_guest": {"neighbours": "8 Ru at a mean 2.58 Å and 6 Al at a mean 2.98 Å", "Voronoi_volume_A3": 13.3}, "guest_to_neighbours_A": {"Ru": [2.46, 2.46, 2.46, 2.46, 2.47, 2.47, 2.47, 2.47], "Al": [3.1, 3.1, 3.1, 3.1, 3.1, 3.1]}, "guest_Voronoi_volume_A3": 12.2, "largest_move_of_the_host_A": 0.12, "guest_Bader_charge_e": -0.59}}], "at_the_boundary": [{"form": "in place of Al, 0.6 Å from the plane (the roomiest site)", "such_places_per_nm2": 3.55, "r²SCAN": {"site_without_the_guest": {"neighbours": "4 Ru at a mean 2.52 Å and 6 Al at a mean 2.82 Å", "Voronoi_volume_A3": 15.2}, "guest_off_that_site_A": 0.34, "guest_to_neighbours_A": {"Ru": [2.3, 2.3, 2.35, 2.35], "Al": [2.57, 2.67, 2.71, 2.95, 3.09, 3.09]}, "guest_Voronoi_volume_A3": 13.9, "largest_move_of_the_host_A": 0.27, "guest_Bader_charge_e": -0.88, "segregation_energy_eV": -0.81}}, {"form": "in place of Al, 2.5 Å from the plane", "such_places_per_nm2": 3.55, "r²SCAN": {"site_without_the_guest": {"neighbours": "7 Ru at a mean 2.53 Å and 5 Al at a mean 2.97 Å", "Voronoi_volume_A3": 13.3}, "guest_to_neighbours_A": {"Ru": [2.26, 2.29, 2.29, 2.41, 2.41, 2.59, 2.59], "Al": [2.83, 2.88, 3.08, 3.08, 3.35]}, "guest_Voronoi_volume_A3": 11.9, "largest_move_of_the_host_A": 0.23, "guest_Bader_charge_e": -0.65, "segregation_energy_eV": -0.79}}, {"form": "in place of Al, 1.5 Å from the plane (the tightest site)", "such_places_per_nm2": 3.55, "r²SCAN": {"site_without_the_guest": {"neighbours": "7 Ru at a mean 2.50 Å and 5 Al at a mean 2.96 Å", "Voronoi_volume_A3": 13.0}, "guest_to_neighbours_A": {"Ru": [2.24, 2.3, 2.3, 2.37, 2.37, 2.59, 2.59], "Al": [2.83, 2.89, 3.08, 3.08, 3.32]}, "guest_Voronoi_volume_A3": 11.8, "largest_move_of_the_host_A": 0.18, "guest_Bader_charge_e": -0.64, "segregation_energy_eV": -0.57}}, {"form": "in place of Al, 2.0 Å from the plane", "such_places_per_nm2": 3.55, "r²SCAN": {"site_without_the_guest": {"neighbours": "6 Ru at a mean 2.54 Å and 6 Al at a mean 2.91 Å", "Voronoi_volume_A3": 13.8}, "guest_to_neighbours_A": {"Ru": [2.29, 2.29, 2.4, 2.4, 2.73, 2.73], "Al": [2.59, 2.83, 2.91, 3.09, 3.09]}, "guest_Voronoi_volume_A3": 13.2, "largest_move_of_the_host_A": 0.17, "guest_Bader_charge_e": -0.87, "segregation_energy_eV": -0.5}}, {"form": "in place of Al, 0.9 Å from the plane", "such_places_per_nm2": 3.55, "r²SCAN": {"site_without_the_guest": {"neighbours": "7 Ru at a mean 2.54 Å and 5 Al at a mean 2.97 Å", "Voronoi_volume_A3": 13.5}, "guest_to_neighbours_A": {"Ru": [2.34, 2.34, 2.36, 2.36, 2.4, 2.4, 2.73], "Al": [2.82, 2.87, 3.14, 3.14, 3.41]}, "guest_Voronoi_volume_A3": 12.1, "largest_move_of_the_host_A": 0.19, "guest_Bader_charge_e": -0.7, "segregation_energy_eV": -0.01}}, {"form": "in place of Al, 2.6 Å from the plane", "such_places_per_nm2": 3.55, "r²SCAN": {"site_without_the_guest": {"neighbours": "8 Ru at a mean 2.59 Å and 5 Al at a mean 2.97 Å", "Voronoi_volume_A3": 13.4}, "guest_off_that_site_A": 0.42, "guest_to_neighbours_A": {"Ru": [2.27, 2.27, 2.38, 2.38, 2.42, 2.42], "Al": [2.8, 2.96, 3.04, 3.12, 3.12]}, "guest_Voronoi_volume_A3": 12.5, "largest_move_of_the_host_A": 0.23, "guest_Bader_charge_e": -0.58, "segregation_energy_eV": 0.28}}], "lowest_form": {"segregation_energy_eV": {"r²SCAN": -0.81, "PBEsol": -0.83, "RPBE": -0.96}, "agreement": "The methods agree on the sign. In r²SCAN, PBEsol and RPBE the boundary binds the guest. They span 0.15 eV, or 16% of the largest."}, "cohesion": {"method": "The cell is parted at the weakest cut that was found for the clean boundary (others may be as weak) by 13 Å of vacuum, with a dipole correction, and relaxed. The change in the work of separation is the guest's energy on the faces less that in its lowest form at the boundary (Rice and Wang's measure), so a positive one strengthens it and a negative one embrittles it. This is ideal brittle parting, with no plasticity, and it matters only as far as the guest gathers there. r²SCAN relaxed 3 of the potential's forms on the faces.", "lab_check": "Too few measurements could be compared to pass or fail our changes to cohesion in conducting compounds. r²SCAN had the right sign for 0 of 2 guests that mechanical tests find to strengthen NiAl's boundaries, or for 2 of 2 with the guest left where the cut finds it. No other compound was checked.", "doubts": ["Some of these results are doubtful; see the notes after them."], "with_the_guest_in_its_lowest_form_on_or_just_under_either_face": {"form": "in place of Al, in the outermost plane of a face that ends in Al", "r²SCAN": {"site_without_the_guest": {"neighbours": "4 Ru at a mean 2.47 Å and 4 Al at a mean 2.96 Å"}, "guest_to_neighbours_A": {"Ru": [2.31, 2.31, 2.42, 2.42], "Al": [2.84, 3.08, 3.08, 3.29]}, "largest_move_of_the_host_A": 0.14, "guest_Bader_charge_e": -0.6, "change_in_work_function_eV": 0.09, "segregation_energy_eV": -1.84}, "change_in_work_of_separation_eV_per_guest": {"r²SCAN": -1.03, "PBEsol": -0.86, "RPBE": -1.0}, "at_this_coverage": {"r²SCAN": {"J_m2": -0.2, "percent_of_the_clean_work": -5.3}}, "agreement": "The methods agree on the sign. In r²SCAN, PBEsol and RPBE it lowers the work of separation of the boundary. They span 0.17 eV, or 17% of the largest."}, "with_the_guest_left_where_that_cut_finds_it": "the same form", "notes_on_the_results": {"doubts": ["In r²SCAN, PBEsol and RPBE, on the faces, the cell without the guest is magnetic, and the guest can change its moments."]}}, "structure": {"about": "The lowest form at the boundary, relaxed in r²SCAN, in Å, from the guest outwards. The boundary is normal to z.", "cell": [[8.949, 0.0, 0.0], [0.0, 9.433, 0.0], [0.0, 0.0, 25.033]], "atoms": "S 0.00 0.00 0.00; Ru 1.45 1.03 -1.46; Ru -1.45 1.03 -1.46; Ru 1.48 -1.77 -0.43; Ru -1.48 -1.77 -0.43; Al 0.00 -1.94 1.68; Al 0.00 1.02 2.46; Al 0.00 -0.80 -2.58; Al 0.00 2.87 -0.66; Al 3.07 0.25 0.23; Al -3.07 0.25 0.23; Ru 1.52 2.96 1.43; Ru -1.52 2.96 1.43; Ru 1.50 -0.88 3.38; Ru -1.50 -0.88 3.38; Al 0.00 -3.47 -1.75; Al 2.96 -1.99 1.64; Al -2.96 -1.99 1.64; Al 2.98 -0.78 -2.47; Al -2.99 -0.78 -2.47; Al 0.00 2.13 -3.42; Al 2.96 1.10 2.71; Al -2.96 1.10 2.71; Al 2.97 2.85 -0.71; Al -2.97 2.85 -0.71; Ru 0.00 -4.43 0.49; Ru 1.50 0.24 -4.34; Ru -1.50 0.24 -4.34; Ru 1.50 -2.59 -3.52; Ru -1.50 -2.59 -3.52; Ru 1.49 -3.81 2.47; Ru -1.49 -3.81 2.47; Ru 4.47 -1.80 -0.42; Ru 4.47 1.10 -1.58; Ru -1.49 3.99 -2.39; Ru 1.49 3.99 -2.39; Al 2.98 -3.47 -1.77; Al -2.99 -3.47 -1.77; Al 2.98 2.15 -3.44; Al -2.98 2.15 -3.45; Ru 1.45 1.96 4.41; Ru -1.46 1.96 4.41; Al 0.00 3.77 3.40; Al 0.00 -2.73 4.41; Al 0.00 0.05 5.31; Ru 3.00 -4.44 0.46; Ru -3.00 -4.44 0.46; Ru -4.47 2.86 1.40; Al 0.00 -1.60 -5.39; Ru 4.47 -0.87 3.34; Al 2.98 3.77 3.42; Al -2.98 3.77 3.42; Al 2.99 -2.73 4.40; Al -2.99 -2.73 4.40; Al 2.98 0.06 5.32; Al -2.98 0.06 5.32; Ru 4.47 0.23 -4.35; Ru 4.47 -2.58 -3.52; Al 0.00 -4.52 -4.36; Al 0.00 1.16 -6.20; Ru 1.49 3.07 -5.31; Ru -1.49 3.07 -5.31; Al 2.98 -1.60 -5.39; Al -2.98 -1.60 -5.39; Ru 4.47 -3.82 2.47; Ru 4.47 4.01 -2.39; Ru 4.47 1.97 4.44; Ru 1.49 -1.80 6.28; Ru -1.49 -1.80 6.28; Al 2.98 -4.52 -4.36; Al 0.00 2.94 6.30; Al -2.99 -4.52 -4.36; Al 2.98 1.16 -6.21; Al -2.99 1.16 -6.21; Ru 1.49 -4.64 5.26; Ru -1.49 -4.64 5.26; Ru 1.49 -3.52 -6.27; Ru -1.49 -3.52 -6.27; Ru 1.49 1.02 7.20; Ru -1.49 1.02 7.20; Ru 1.49 -0.67 -7.26; Ru -1.49 -0.67 -7.26; Al 2.97 2.93 6.29; Al -2.97 2.93 6.29; Ru 4.47 3.08 -5.32; Ru 4.47 -1.80 6.27; Al 0.00 -3.73 7.15; Al 0.00 -0.83 8.17; Al 0.00 4.07 -7.21; Ru 4.47 -4.65 5.27; Ru 4.47 -3.52 -6.27; Ru 1.49 2.15 -8.07; Ru -1.49 2.15 -8.07; Al 0.00 -2.58 -8.13; Ru 4.47 1.03 7.20; Ru 4.47 -0.67 -7.27; Al 2.98 -3.73 7.14; Al -2.99 -3.73 7.14; Al 2.98 -0.82 8.16; Al -2.99 -0.82 8.16; Al 2.98 4.07 -7.21; Al -2.98 4.07 -7.21; Al 2.98 -2.58 -8.13; Al -2.98 -2.58 -8.13; Al 0.00 0.36 -9.12; Ru 1.49 3.87 8.17; Ru -1.50 3.87 8.17; Al 0.00 1.95 9.07; Ru 4.47 2.15 -8.07; Ru 1.49 -2.77 9.01; Ru -1.49 -2.77 9.01; Al 2.98 0.37 -9.12; Al -2.98 0.37 -9.12; Al 2.98 1.95 9.07; Al -2.98 1.95 9.07; Ru 4.47 3.86 8.17; Ru 1.49 0.07 10.12; Ru -1.49 0.07 10.12; Al 0.00 3.03 -9.79; Ru 1.49 -1.46 -10.06; Ru -1.49 -1.46 -10.06; Ru 1.49 -4.43 -9.21; Ru -1.49 -4.43 -9.21; Ru 4.47 -2.77 9.01; Al 2.98 3.03 -9.79; Al -2.99 3.03 -9.79; Al 0.00 -1.89 10.78; Al 0.00 -4.55 10.07; Ru 4.47 0.07 10.12; Ru 4.47 -1.46 -10.06; Ru 4.47 -4.43 -9.21; Ru 1.49 1.30 -11.14; Ru -1.49 1.30 -11.14; Al 2.98 -1.89 10.78; Al -2.99 -1.89 10.78; Al 0.00 -3.28 -10.89; Al 2.98 -4.56 10.06; Al -2.99 -4.56 10.06; Ru 1.49 3.01 10.95; Ru -1.49 3.01 10.95; Al 2.98 -3.28 -10.89; Al -2.99 -3.28 -10.89; Al 0.00 1.25 11.78; Ru 4.47 1.30 -11.14; Ru 0.00 -0.84 -12.05; Ru 4.47 3.01 10.95; Al 2.98 1.25 11.78; Al -2.99 1.25 11.78; Ru 2.98 -0.84 -12.05; Ru -2.99 -0.84 -12.05; Ru 1.49 -3.56 12.12; Ru -1.49 -3.56 12.12; Al 0.00 3.84 -12.31; Al 2.98 3.84 -12.31; Al -2.99 3.84 -12.31; Ru 4.47 -3.56 12.12"}, "run_times": ["relaxations with the learned potential PET-MAD, which propose the guest's sites, 3 runs (128 to 156 atoms): 39 to 252 s each on 16 vCPUs (AMD EPYC, Intel Xeon).", "r²SCAN relaxation, 10 runs (128 to 156 atoms): 85 to 388 s each on 8 vCPUs (AMD EPYC).", "r²SCAN single point, with a search for lower electronic states, in the DFT code (128 atoms): 162 s on 16 vCPUs (AMD EPYC).", "r²SCAN single point, with a search for lower electronic states, in the DFT code, 9 runs (128 to 156 atoms): 35 to 248 s each on one H200.", "PBEsol stresses of the perfect crystal, for its lattice, in the DFT code (2 atoms): 5 s on 16 vCPUs (AMD EPYC).", "PBEsol single point, with a search for lower electronic states, in the DFT code (128 atoms): 83 s on 16 vCPUs (AMD EPYC).", "PBEsol single point, with a search for lower electronic states, in the DFT code, 5 runs (128 to 156 atoms): 17 to 104 s each on one H200.", "RPBE stresses of the perfect crystal, for its lattice, in the DFT code (2 atoms): 5 s on 16 vCPUs (AMD EPYC).", "RPBE single point, with a search for lower electronic states, in the DFT code (128 atoms): 125 s on 16 vCPUs (AMD EPYC).", "RPBE single point, with a search for lower electronic states, in the DFT code, 3 runs (128 to 156 atoms): 20 to 22 s each on one H100.", "r²SCAN single point, with a search for lower electronic states, in the DFT code, 2 runs (156 atoms): 49 to 57 s each on one H100.", "r²SCAN relaxation, in which at least one calculation stopped for want of memory: 240 s on 8 vCPUs (AMD EPYC).", "r²SCAN relaxation, 4 runs (156 atoms): 448 to 875 s each on 16 vCPUs (AMD EPYC).", "r²SCAN relaxation, 3 runs (156 atoms): 22 to 35 s each on one H200.", "r²SCAN single point, with a search for lower electronic states, in the DFT code (156 atoms): 3,758 s on 32 vCPUs (AMD EPYC).", "RPBE single point, with a search for lower electronic states, in the DFT code, 2 runs (156 atoms): 58 to 67 s each on one H200."]}